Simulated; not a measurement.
{"formula": "Ca5ZnO6", "space_group": "C2/m", "property": "point defect", "of": {"defect": "Li on Zn's site"}, "method": {"name": "r²SCAN supercell at one k-point, searched from several starting structures in PBEsol, corrected for its size, and set against HSE06's band edges", "program": "VASP 6.6.1, with our DFT code for the band edges and the permittivity, and pydefect 0.10.1 for the correction", "known_error": "Twenty-four acceptors' levels were 0.26 eV from measured ones on average, and mostly too deep, and localised holes were up to 0.8 eV too deep; formation energies were 0.5 eV off for Schottky and Frenkel pairs, nearly all in halides, and a like calculation of neutral oxygen vacancies was 0.8 eV off."}, "notes": ["Charges from +3 to −1 were calculated, in a supercell of 72 atoms whose images lie 10.0 Å apart. There, at one mean-value k-point, away from Γ, VASP relaxed 13 defect structures with PBEsol, and then, with r²SCAN, the best at each charge that the defect held. A relaxation stops, often at its first step in the second functional, once it is predicted to gain under 4 meV more in the first or 8 meV in the second, and that gain is counted. One that runs out of steps may have up to 50 meV left. The size correction (after Kumagai and Oba) uses a static permittivity of 27 to 72 by axis.", "The remaining notes are on the crystal's structure and ground state.", "The gap in r²SCAN is typically 20 to 30% too narrow, by our tests."], "caution": "Some of these results are doubtful; see the notes after them.", "values": {"host_band_gap_eV": 5.14, "stable_charges": [0, -1], "further_charges_may_be_stable": true, "transition_levels": [{"charges": "0/-1", "above_valence_band_eV": 0.84, "below_conduction_band_eV": 4.3, "kind": "hole localised at the defect"}], "formation_energy_with_fermi_level_at_valence_band_top_eV": {"+1": 1.53, "0": 1.11, "-1": 1.95}, "formation_energy_with_fermi_level_in_mid_gap_eV": -0.62, "growth_for_these_energies": {"favours_the_defect": "most", "chemical_potentials_from_elements_at_0_K_eV": {"Li": -2.47, "Zn": -2.17}, "in_equilibrium_with": ["the phases into which the crystal would decompose, in its place", "O₂ gas at 1000 K and 1 bar", "solid ZnO from the Materials Project", "solid Li₁₀Zn₄O₉ from the Materials Project"]}, "unpaired_electrons": {"0": 1, "-1": 0}, "capture_of_a_carrier": {"charge_before": 0, "captures": "electron", "zero_phonon_line_eV": 4.3, "relaxation_energy_eV": 0.97, "mean_phonon_energy_meV": 54, "huang_rhys_factor": 18.1, "classical_barrier_to_nonradiative_capture_eV": 2.84, "emission_peak_if_radiative_eV": 3.33, "emission_width_at_300_K_eV": 0.61}}, "structure": {"cell": {"a": 5.769, "b": 10.009, "c": 5.758, "beta": 109.37}, "sites": [["Ca", "2a", 0, 0, 0], ["Ca", "4g", 0, 0.3361, 0], ["Ca", "4h", 0, 0.1672, 0.5], ["Zn", "2d", 0, 0.5, 0.5], ["O", "4i", 0.2589, 0, 0.7417], ["O", "8j", 0.2444, 0.3381, 0.7465]], "relaxed_in": "r²SCAN", "starting_structure": "a calculated one from the Alexandria database"}, "ground_state": {"method": "r²SCAN", "program": "our DFT code", "energy_above_hull_meV_per_atom": 58, "magnetic_order": "none"}, "notes_on_the_results": {"notes": ["Aligned by the mean electrostatic potential, HSE06's valence-band top lies 0.73 eV below r²SCAN's, and its conduction-band bottom 0.24 eV above r²SCAN's, whose gap is 4.17 eV with the supercell's settings. Unless it is said below, a deep level stays put while those edges move, so its depth changes by that edge's shift.", "At the level (0/−1) the hole is localised on a single O (one with 5 Ca and 1 Li neighbours). Its energy is taken from the orbital that it empties, in the distorted cell with that orbital filled, since r²SCAN would spread it out, and moves with the valence-band top from r²SCAN to HSE06. It isn't known whether the defect can turn positive, since no starting structure put a second hole into the first one's distortion.", "At a charge of −1, it has 6 O at 2.37 to 2.41 Å, where Zn had 6 O at 2.27 to 2.30 Å. At a charge of 0 the defect has the localised hole. 74% of its orbital is on one O. The O's 5 bonds to Ca, of 2.33 to 2.36 Å, lengthen by between 0.05 and 0.09 Å, and its bond to Li, of 2.41 Å, lengthens by 0.34 Å.", "At a charge of +1 it or the atoms near it can rearrange, but the best such structure that was found misses being stable by 0.42 eV where it comes nearest: it has 4 O at 1.99 to 2.16 Å, where Zn had 6 O at 2.27 to 2.30 Å (of which 2 O are now 2.52 to 2.56 Å away), and lies 0.4 Å off the site, and 2 O atoms have moved 0.8 to 0.9 Å towards the defect's site, and two O have formed a bond of 1.54 Å.", "These energies put the crystal 58 meV per atom above its competing phases of other formulas, so it is taken as level with them, which narrows the chemical potentials' range or fixes them.", "At a charge of 0 the defect can capture an electron from the conduction-band bottom, which frees 4.30 eV. The atoms then move, by 1.6 amu^½ Å in mass-weighted distance, and give 0.97 eV to phonons, so the emission peaks at 3.33 eV. Of that relaxation, 0.46 eV is the correction for the cell's size, mostly for the ions' polarisation beyond it. The motion and its forces are only those within the cell. By the forces that set off that motion, the phonons' mean energy is 54 meV, and so the Huang–Rhys factor is 18. That makes the band 0.54 eV wide at half its height in the cold, and 0.61 eV at 300 K. The two states' parabolas cross 2.8 eV up, which is the classical barrier to capture without light. Any error in HSE06's gap passes into these energies. Stiff modes rule the phonons' mean energy, so the Huang–Rhys factor is a lower bound. The electron is taken from its band's edge, though by this method it first traps itself in this crystal, by 0.45 eV, which would lower the zero-phonon line by as much. In our tests in GaN, this method's emission peaks were 0.15 to 0.9 eV too low.", "By this method a hole also traps itself in the perfect crystal, by 0.58 eV, so no more than the rest of its depth binds it to the defect.", "O₂ is taken as no richer than at 1000 K and 1 bar, and all else is at 0 K. With the Fermi level less than 3.19 eV below the conduction-band bottom its energy is below zero, so it would form until it had pushed the Fermi level back. No growth is in equilibrium with so unstable a crystal. Its own atoms' chemical potentials are on average 0.06 eV higher than those that are used, and one element's may be many times that, which would shift the formation energies, but not the levels.", "Only the nearest neighbours are listed, so longer bonds may be left out. HSE06 often makes so wide a gap too narrow, by a few tenths of an eV or, in the widest, by over 2 eV, so levels may lie further from one edge or both than is given, and one just inside the true gap may be missed. The edges' error also passes into the formation energies of charged states, and of those with a shallow or localised carrier."]}, "run_times": {"this_property": ["Our DFT code, r²SCAN single point (12 atoms, 4×4×4 k-mesh): 4 s on 4 vCPUs (AMD EPYC 9R45).", "Our DFT code, HSE06 single point with band energies (12 atoms, 36 k-points, bands at 4 k-points): 48 s on 16 vCPUs (AMD EPYC).", "Our DFT code, r²SCAN single point with band energies (12 atoms, 5×5×5 k-mesh, bands at 4 k-points): 12 s on 4 vCPUs (AMD EPYC).", "Our DFT code, r²SCAN DFPT Γ-point phonons, permittivity and Born charges with their ground state (12 atoms, 4×4×4 k-mesh, further k-points of its own for the field's response): 31 s on 16 vCPUs (AMD EPYC).", "pydefect, finite-size charge corrections, 18 runs: 2 to 4 s each on 4 vCPUs, summing to 46 s.", "Its runs, timed or not, include those on the perfect crystal, and any on an element, but not those behind its hull of competing phases."]}}